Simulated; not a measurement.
{"material": "PtSn on InGaP₂(001)", "family": "metallic compounds on III–V and II–VI semiconductors", "design": {"semiconductor": "InGaP2", "face": "(001)", "contact": "PtSn"}, "name": "PtSn on InGaP₂(001)", "semiconductor": "InGaP2", "semiconductor_face": "(001)", "contact": "PtSn", "contact_structure": "relaxed from COD 1539840", "contact_space_group": "P6_3/mmc", "spin": "none, so any magnetic order is left out", "terminating_element": null, "segregated_element": null, "method": "Periodic cells of alternating semiconductor and contact, each with two interfaces and its own orientation of the contact, which takes the strain. The learned potential PET-MAD chose each cell's endings and arrangement. Our DFT code then relaxed all but the semiconductor's middle in r²SCAN (PAW, 480 eV). A barrier joins r²SCAN's Fermi level to the bulk's HSE06 band edges through the electrostatic potential in that middle, with spin–orbit coupling in the valence edge. It and the interface energy are means of the cell's two interfaces. The interface energy is against the bulk semiconductor and the strained contact, whose strain energy is the learned potential's, at the chemical potentials given, which are in the middle of any range that is left free, and against the pure element for any added atoms. That with no reservoir has each cell at the potentials that favour it least, of those that the two crystals allow with the difference between the two mixed elements held as given. A relaxation has settled once its forces are under 0.12 eV/Å and the next step promises under 0.03 eV, or once they are under 0.35 eV/Å and two steps have gained under 0.03 eV.", "check_against_measurements": {"summary": "This method failed its comparison with measurements on such contacts. Against 47 published barriers of cleanly laid contacts on III–V crystals, nearly all pure metals and two on an antimony-covered face, it was 0.30 eV off (root mean square), and 0.19 eV too low on average. The difference between two contacts on one crystal was 0.22 eV off, which is worse than the 0.17 eV of predicting none, though the difference between two semiconductors under one metal did beat that. These compounds, the ordered alloys and interface energies are unchecked. So these values are this method's, and aren't known to be a real contact's.", "properties": {}}, "notes": ["every interface is clean and at 0 K; the search lets the outer 3 to 4 Å of each crystal mix, which for a reactive metal can take up most or all of the contact, as that may be only 11 Å thick", "the search is short and can miss the lowest arrangement, and the barriers have no image lowering or band bending", "the k-mesh is shifted to leave out the zone's centre, so states at a band's very edge aren't sampled; a negative barrier means that the Fermi level lies in the band, and its size is rough", "VASP supplied the band edges' small steps from the k-mesh to the true extrema, and the spin–orbit shift", "the two mixed elements' chemical potentials differ as the energies of formation of InP and GaP do, or as nearly as the contact allows", "InGaP₂ is an ordered crystal, which stands for the alloy with equal parts"], "caution": "Some of these results are doubtful; see the notes after them.", "electron_barrier_eV": 0.95, "hole_barrier_eV": 0.78, "hse06_band_gap_eV": 1.73, "interface_energy_J_per_m2": 0.79, "interface_energy_with_no_reservoir_J_per_m2": 1.2, "values_are": "means over the cells", "cells_without_a_result": 0, "barrier_standard_error_eV": 0.11, "barrier_standard_error_is": "from the difference between a cell's two interfaces", "chemical_potentials_against_the_elements_eV": {"In": -0.35, "Ga": -0.64, "P": -0.35, "Pt": -0.67, "Sn": -0.67}, "cells": [{"contact_face": "(10-11)", "contact_strains_percent": [2.0, -3.3], "area_angstrom2": 80.1, "formula": "Ga20In20P40Pt27Sn30", "electron_barrier_eV": 0.91, "hole_barrier_eV": 0.83, "interface_energy_J_per_m2": 0.86, "rough_electron_barriers_at_the_semiconductors_upper_and_lower_faces_from_the_field_in_its_middle_eV": [0.74, 1.07], "k_mesh": [4, 4, 1], "largest_force_eV_per_angstrom": 0.04, "relaxation_settled": true, "thickest_mixed_layer_angstrom": 0.0, "contact_atoms": 57, "contact_atoms_over_3.6_angstrom_from_the_semiconductors": 39, "structure_from_the_learned_potential": {"lattice_angstrom": [[4.002, 8.004, 0.0], [-8.004, 4.002, 0.0], [-1.166, -1.445, 37.997]], "species": ["Pt", "Pt", "Pt", "Sn", "Sn", "Sn", "Pt", "Pt", "Pt", "Sn", "Sn", "Sn", "Pt", "Pt", "Sn", "Sn", "Pt", "Sn", "In", "In", "In", "In", "In", "P", "P", "P", "P", "P", "Ga", "Ga", "Ga", "Ga", "Ga", "P", "P", "P", "P", "P", "In", "In", "In", "In", "In", "P", "P", "P", "P", "P", "Ga", "Ga", "Ga", "Ga", "Ga", "P", "P", "P", "P", "P", "In", "In", "In", "In", "In", "P", "P", "P", "P", "P", "Ga", "Ga", "Ga", "Ga", "Ga", "P", "P", "P", "P", "P", "In", "In", "In", "In", "In", "P", "P", "P", "P", "P", "Ga", "Ga", "Ga", "Ga", "Ga", "P", "P", "P", "P", "P", "Pt", "Sn", "Sn", "Sn", "Pt", "Pt", "Sn", "Sn", "Sn", "Pt", "Pt", "Pt", "Sn", "Sn", "Sn", "Pt", "Pt", "Sn", "Sn", "Sn", "Pt", "Pt", "Pt", "Pt", "Sn", "Sn", "Sn", "Pt", "Pt", "Pt", "Sn", "Sn", "Sn", "Pt", "Pt", "Pt", "Sn", "Sn", "Sn"], "cartesian_positions_angstrom": [[0.102, 6.111, -15.479], [-3.881, 4.746, -15.428], [-3.888, 11.428, -15.441], [-6.437, 5.761, -15.178], [-2.454, 7.09, -15.139], [1.577, 8.398, -15.054], [0.815, 4.044, -13.87], [-3.201, 9.34, -13.805], [-3.185, 2.626, -13.76], [0.028, 6.34, -12.772], [-3.948, 4.956, -12.702], [-3.881, 11.704, -12.718], [-6.408, 5.891, -12.419], [-2.477, 7.139, -12.314], [-0.99, 9.433, -12.142], [-1.007, 2.962, -12.12], [1.616, 8.394, -12.081], [-5.047, 8.23, -12.046], [2.042, 6.34, -10.173], [-2.058, 6.138, -9.934], [-6.053, 5.434, -9.847], [-1.961, 10.523, -9.737], [-2.032, 1.703, -9.721], [0.039, 6.019, -8.493], [-4.069, 10.072, -8.393], [-4.035, 5.967, -8.353], [0.023, 1.965, -8.273], [-0.007, 10.019, -8.203], [-3.946, 4.031, -6.948], [-4.036, 8.026, -7.096], [-0.015, -0.013, -6.964], [0.031, 4.035, -7.087], [-0.03, 7.955, -7.025], [-5.988, 3.999, -5.693], [2.002, 4.012, -5.739], [1.972, 7.988, -5.699], [-1.935, 4.019, -5.708], [-2.041, 7.996, -5.742], [-2.001, 10.005, -4.164], [-6.003, 6.003, -4.164], [2.001, 6.003, -4.164], [-2.001, 2.001, -4.164], [-2.001, 6.003, -4.164], [0.0, 10.005, -2.616], [-4.002, 6.003, -2.616], [-4.002, 10.005, -2.616], [0.0, 2.001, -2.616], [0.0, 6.003, -2.616], [-4.002, 4.002, -1.308], [-4.002, 8.004, -1.308], [0.0, 0.0, -1.308], [0.0, 4.002, -1.308], [0.0, 8.004, -1.308], [-6.003, 4.002, 0.0], [2.001, 4.002, 0.0], [2.001, 8.004, 0.0], [-2.001, 4.002, 0.0], [-2.001, 8.004, 0.0], [-2.001, 10.005, 1.549], [-6.003, 6.003, 1.549], [2.001, 6.003, 1.549], [-2.001, 2.001, 1.549], [-2.001, 6.003, 1.549], [0.0, 10.005, 3.098], [-4.002, 6.003, 3.098], [-4.002, 10.005, 3.098], [0.0, 2.001, 3.098], [0.0, 6.003, 3.098], [-4.002, 4.002, 4.406], [-4.002, 8.004, 4.406], [0.0, 0.0, 4.406], [0.0, 4.002, 4.406], [0.0, 8.004, 4.406], [-6.006, 3.939, 5.719], [2.004, 4.055, 5.712], [1.989, 7.96, 5.723], [-2.001, 3.993, 5.698], [-1.985, 8.042, 5.724], [-6.029, 6.003, 7.15], [-1.846, 6.012, 7.207], [-2.165, 1.98, 7.217], [2.086, 6.005, 7.361], [-2.054, 9.992, 7.372], [-3.945, 6.064, 8.568], [-0.092, 1.906, 8.605], [0.074, 5.979, 8.898], [-0.056, 10.022, 8.95], [-3.982, 9.994, 9.08], [-0.042, 3.807, 9.956], [-3.995, 4.213, 9.986], [-3.94, 7.801, 10.158], [-0.051, 0.165, 10.213], [0.032, 7.975, 10.307], [-6.051, 7.138, 11.192], [-2.007, 4.174, 11.256], [-5.96, 4.854, 11.302], [-1.992, 7.672, 11.636], [2.032, 8.234, 11.687], [-1.427, 5.752, 12.924], [-2.629, 2.565, 13.085], [-2.751, 9.657, 13.268], [1.217, 4.465, 13.314], [-5.396, 4.02, 13.376], [2.637, 6.773, 13.421], [-3.886, 6.178, 13.956], [0.182, 0.905, 14.013], [0.135, 7.507, 14.093], [-0.669, 3.323, 14.801], [-0.553, 9.938, 14.927], [-4.59, 8.596, 14.957], [-5.335, 4.176, 16.298], [-1.344, 5.483, 16.303], [2.672, 6.854, 16.322], [-3.874, 6.529, 16.621], [0.101, 1.239, 16.642], [1.554, 3.506, 16.729], [-2.434, 8.853, 16.729], [-2.432, 2.185, 16.75], [0.103, 7.884, 16.692], [-3.186, 11.066, 18.072], [-3.208, 4.382, 18.09], [0.824, 5.716, 18.078], [-3.935, 6.638, 19.397], [0.071, 7.96, 19.43], [0.065, 1.298, 19.412], [-2.477, 8.93, 19.58], [-2.472, 2.262, 19.603], [1.522, 3.595, 19.597], [-5.016, 9.895, 19.78], [-5.024, 3.211, 19.788], [-1.025, 4.573, 19.764], [-5.761, 5.456, 21.095], [-1.776, 6.813, 21.108], [2.229, 8.127, 21.111], [-2.51, 9.018, 22.434], [-2.518, 2.34, 22.43], [1.497, 3.686, 22.421]]}, "structure_relaxed_in_r2scan": {"lattice_angstrom": [[4.002, 8.004, 0.0], [-8.004, 4.002, 0.0], [-1.205, -1.464, 37.99]], "species": ["Pt", "Pt", "Pt", "Sn", "Sn", "Sn", "Pt", "Pt", "Pt", "Sn", "Sn", "Sn", "Pt", "Pt", "Sn", "Sn", "Pt", "Sn", "In", "In", "In", "In", "In", "P", "P", "P", "P", "P", "Ga", "Ga", "Ga", "Ga", "Ga", "P", "P", "P", "P", "P", "In", "In", "In", "In", "In", "P", "P", "P", "P", "P", "Ga", "Ga", "Ga", "Ga", "Ga", "P", "P", "P", "P", "P", "In", "In", "In", "In", "In", "P", "P", "P", "P", "P", "Ga", "Ga", "Ga", "Ga", "Ga", "P", "P", "P", "P", "P", "In", "In", "In", "In", "In", "P", "P", "P", "P", "P", "Ga", "Ga", "Ga", "Ga", "Ga", "P", "P", "P", "P", "P", "Pt", "Sn", "Sn", "Sn", "Pt", "Pt", "Sn", "Sn", "Sn", "Pt", "Pt", "Pt", "Sn", "Sn", "Sn", "Pt", "Pt", "Sn", "Sn", "Sn", "Pt", "Pt", "Pt", "Pt", "Sn", "Sn", "Sn", "Pt", "Pt", "Pt", "Sn", "Sn", "Sn", "Pt", "Pt", "Pt", "Sn", "Sn", "Sn"], "cartesian_positions_angstrom": [[0.112, 6.131, -15.477], [-3.882, 4.779, -15.408], [-3.892, 11.435, -15.458], [-6.43, 5.788, -15.196], [-2.432, 7.125, -15.145], [1.59, 8.426, -15.051], [0.795, 4.062, -13.844], [-3.19, 9.367, -13.8], [-3.197, 2.633, -13.759], [0.005, 6.368, -12.777], [-3.966, 4.966, -12.69], [-3.89, 11.73, -12.727], [-6.421, 5.894, -12.453], [-2.492, 7.152, -12.312], [-0.995, 9.435, -12.124], [-1.025, 2.976, -12.127], [1.616, 8.397, -12.077], [-5.04, 8.218, -12.045], [2.045, 6.325, -10.187], [-2.061, 6.218, -9.904], [-6.054, 5.424, -9.866], [-1.957, 10.542, -9.701], [-2.038, 1.737, -9.733], [0.052, 6.022, -8.487], [-4.071, 10.043, -8.392], [-4.044, 5.965, -8.345], [0.018, 1.959, -8.281], [0.006, 10.011, -8.19], [-3.943, 4.025, -6.948], [-4.051, 8.017, -7.086], [-0.011, -0.024, -6.978], [0.026, 4.028, -7.096], [-0.022, 7.952, -7.018], [-5.989, 3.999, -5.695], [1.99, 4.008, -5.731], [1.979, 7.989, -5.698], [-1.933, 4.017, -5.706], [-2.044, 7.996, -5.74], [-2.001, 10.005, -4.164], [-6.003, 6.003, -4.164], [2.001, 6.003, -4.164], [-2.001, 2.001, -4.164], [-2.001, 6.003, -4.164], [0.0, 10.005, -2.616], [-4.002, 6.003, -2.616], [-4.002, 10.005, -2.616], [0.0, 2.001, -2.616], [0.0, 6.003, -2.616], [-4.002, 4.002, -1.308], [-4.002, 8.004, -1.308], [0.0, 0.0, -1.308], [0.0, 4.002, -1.308], [0.0, 8.004, -1.308], [-6.003, 4.002, 0.0], [2.001, 4.002, 0.0], [2.001, 8.004, 0.0], [-2.001, 4.002, 0.0], [-2.001, 8.004, 0.0], [-2.001, 10.005, 1.549], [-6.003, 6.003, 1.549], [2.001, 6.003, 1.549], [-2.001, 2.001, 1.549], [-2.001, 6.003, 1.549], [0.0, 10.005, 3.098], [-4.002, 6.003, 3.098], [-4.002, 10.005, 3.098], [0.0, 2.001, 3.098], [0.0, 6.003, 3.098], [-4.002, 4.002, 4.406], [-4.002, 8.004, 4.406], [0.0, 0.0, 4.406], [0.0, 4.002, 4.406], [0.0, 8.004, 4.406], [-6.006, 3.942, 5.718], [2.004, 4.061, 5.71], [1.988, 7.967, 5.728], [-2.002, 3.998, 5.702], [-1.986, 8.044, 5.726], [-6.03, 6.008, 7.143], [-1.858, 6.015, 7.217], [-2.168, 1.986, 7.227], [2.078, 6.007, 7.365], [-2.042, 9.993, 7.374], [-3.96, 6.071, 8.579], [-0.086, 1.921, 8.602], [0.063, 5.984, 8.9], [-0.051, 10.026, 8.96], [-3.978, 9.994, 9.058], [-0.05, 3.826, 9.958], [-4.017, 4.214, 9.994], [-3.941, 7.818, 10.168], [-0.03, 0.157, 10.182], [0.026, 7.974, 10.31], [-6.065, 7.156, 11.197], [-2.027, 4.174, 11.263], [-5.979, 4.874, 11.315], [-1.99, 7.688, 11.644], [2.067, 8.197, 11.639], [-1.424, 5.752, 12.928], [-2.552, 2.457, 13.01], [-2.75, 9.664, 13.264], [1.231, 4.45, 13.336], [-5.454, 4.075, 13.421], [2.64, 6.763, 13.413], [-3.879, 6.169, 13.984], [0.135, 0.911, 14.054], [0.151, 7.489, 14.129], [-0.708, 3.342, 14.787], [-0.489, 9.952, 14.835], [-4.587, 8.59, 14.966], [-5.334, 4.168, 16.306], [-1.349, 5.484, 16.32], [2.666, 6.864, 16.323], [-3.845, 6.545, 16.639], [0.101, 1.259, 16.672], [1.579, 3.481, 16.751], [-2.41, 8.859, 16.721], [-2.434, 2.186, 16.746], [0.108, 7.917, 16.718], [-3.191, 11.07, 18.049], [-3.223, 4.382, 18.091], [0.806, 5.708, 18.041], [-3.946, 6.643, 19.412], [0.057, 7.959, 19.447], [0.046, 1.298, 19.437], [-2.501, 8.929, 19.568], [-2.484, 2.27, 19.61], [1.507, 3.599, 19.596], [-5.039, 9.907, 19.751], [-5.039, 3.2, 19.777], [-1.037, 4.586, 19.753], [-5.768, 5.45, 21.088], [-1.77, 6.83, 21.122], [2.199, 8.13, 21.13], [-2.553, 9.03, 22.422], [-2.564, 2.348, 22.428], [1.454, 3.674, 22.412]]}}, {"contact_face": "(10-10)", "contact_strains_percent": [3.4, 2.6], "area_angstrom2": 96.1, "formula": "Ga25In29P48Pt34Sn26", "electron_barrier_eV": 0.99, "hole_barrier_eV": 0.74, "interface_energy_J_per_m2": 0.72, "rough_electron_barriers_at_the_semiconductors_upper_and_lower_faces_from_the_field_in_its_middle_eV": [1.15, 0.84], "depth_of_the_deepest_atom_whose_bonding_differs_from_the_bulks_angstrom": 4.5, "k_mesh": [6, 2, 1], "largest_force_eV_per_angstrom": 0.106, "relaxation_settled": true, "thickest_mixed_layer_angstrom": 1.6, "contact_atoms": 60, "contact_atoms_over_3.6_angstrom_from_the_semiconductors": 37, "structure_from_the_learned_potential": {"lattice_angstrom": [[4.002, 4.002, 0.0], [-12.006, 12.006, 0.0], [0.544, -0.554, 37.209]], "species": ["Sn", "Sn", "Sn", "Sn", "Pt", "Pt", "Pt", "Pt", "Pt", "Pt", "Pt", "Pt", "Sn", "Sn", "In", "In", "In", "In", "In", "Pt", "P", "P", "P", "P", "P", "P", "Ga", "Ga", "Ga", "Ga", "Ga", "Ga", "P", "P", "P", "P", "P", "P", "In", "In", "In", "In", "In", "In", "P", "P", "P", "P", "P", "P", "Ga", "Ga", "Ga", "Ga", "Ga", "Ga", "P", "P", "P", "P", "P", "P", "In", "In", "In", "In", "In", "In", "P", "P", "P", "P", "P", "P", "Ga", "Ga", "Ga", "Ga", "Ga", "Ga", "P", "P", "P", "P", "P", "P", "In", "In", "In", "In", "In", "In", "P", "P", "P", "P", "P", "P", "Ga", "Ga", "Ga", "Ga", "Ga", "Ga", "P", "P", "P", "P", "P", "P", "In", "In", "Pt", "In", "In", "In", "In", "Ga", "Pt", "Pt", "Pt", "Pt", "Pt", "Pt", "Pt", "Pt", "Sn", "Sn", "Sn", "Sn", "Sn", "Sn", "Sn", "Sn", "Pt", "Pt", "Pt", "Pt", "Pt", "Pt", "Pt", "Pt", "Sn", "Sn", "Sn", "Sn", "Sn", "Sn", "Sn", "Sn", "Pt", "Pt", "Pt", "Pt", "Pt", "Pt", "Pt", "Pt", "Sn", "Sn", "Sn", "Sn"], "cartesian_positions_angstrom": [[-5.476, 5.547, -13.04], [1.462, 6.475, -12.996], [-8.488, 8.557, -12.916], [-7.52, 15.472, -12.873], [-0.979, 7.038, -11.947], [-3.048, 4.993, -11.944], [-5.959, 8.044, -11.943], [1.949, 3.975, -11.916], [-3.94, 10.03, -11.922], [-0.074, 1.998, -11.889], [-6.961, 12.929, -11.832], [-9.038, 11.088, -11.832], [-3.414, 7.52, -10.992], [-0.606, 4.518, -10.985], [-9.579, 13.576, -10.588], [-6.426, 10.445, -10.598], [-6.382, 6.612, -9.681], [2.367, 5.407, -9.655], [-10.003, 10.008, -9.558], [-4.013, 4.011, -9.348], [-4.012, 6.318, -8.806], [-0.002, 5.706, -8.796], [-8.158, 14.009, -8.331], [-7.844, 10.011, -8.335], [-4.383, 10.122, -8.334], [0.386, 1.891, -8.334], [-8.018, 8.025, -6.976], [-7.999, 12.011, -7.034], [-3.999, 4.002, -6.98], [-4.029, 8.103, -7.109], [0.021, -0.014, -6.972], [0.029, 3.912, -7.107], [-6.019, 12.03, -5.69], [-9.979, 11.982, -5.689], [-2.015, 8.003, -5.765], [-5.981, 7.982, -5.715], [1.985, 4.024, -5.715], [-1.984, 4.003, -5.764], [-6.003, 10.005, -4.164], [-10.005, 10.005, -4.164], [-2.001, 6.003, -4.164], [-6.003, 6.003, -4.164], [-10.005, 14.007, -4.164], [-2.001, 2.001, -4.164], [-4.002, 10.005, -2.616], [-8.004, 10.005, -2.616], [0.0, 6.003, -2.616], [-4.002, 6.003, -2.616], [-8.004, 14.007, -2.616], [0.0, 2.001, -2.616], [-8.004, 8.004, -1.308], [-8.004, 12.006, -1.308], [-4.002, 4.002, -1.308], [-4.002, 8.004, -1.308], [0.0, 0.0, -1.308], [0.0, 4.002, -1.308], [-6.003, 12.006, 0.0], [-10.005, 12.006, 0.0], [-2.001, 8.004, 0.0], [-6.003, 8.004, 0.0], [2.001, 4.002, 0.0], [-2.001, 4.002, 0.0], [-6.003, 10.005, 1.549], [-10.005, 10.005, 1.549], [-2.001, 6.003, 1.549], [-6.003, 6.003, 1.549], [-10.005, 14.007, 1.549], [-2.001, 2.001, 1.549], [-4.002, 10.005, 3.098], [-8.004, 10.005, 3.098], [0.0, 6.003, 3.098], [-4.002, 6.003, 3.098], [-8.004, 14.007, 3.098], [0.0, 2.001, 3.098], [-8.004, 8.004, 4.406], [-8.004, 12.006, 4.406], [-4.002, 4.002, 4.406], [-4.002, 8.004, 4.406], [0.0, 0.0, 4.406], [0.0, 4.002, 4.406], [-6.003, 12.021, 5.697], [-10.006, 12.004, 5.711], [-1.999, 7.993, 5.708], [-6.003, 7.983, 5.694], [1.998, 4.013, 5.717], [-1.997, 3.977, 5.714], [-6.006, 10.002, 7.211], [-1.982, 5.984, 7.257], [1.985, 2.007, 7.261], [-2.007, 9.995, 7.268], [-10.006, 10.007, 7.279], [1.998, 5.998, 7.316], [-3.989, 5.985, 8.785], [-4.039, 9.999, 8.78], [-8.023, 14.008, 8.805], [-7.969, 9.991, 8.787], [0.017, 1.983, 8.856], [-0.021, 5.997, 8.858], [-3.991, 7.987, 10.079], [-8.016, 11.996, 10.093], [-3.998, 11.992, 10.099], [-0.06, 8.019, 10.154], [-0.003, 3.985, 10.176], [-11.956, 11.984, 10.169], [-6.001, 7.818, 11.398], [-5.992, 12.152, 11.409], [-2.039, 3.907, 11.467], [-2.08, 8.26, 11.468], [-9.932, 11.701, 11.48], [2.02, 4.073, 11.506], [-5.966, 9.98, 12.608], [-2.375, 6.118, 12.719], [1.883, 6.028, 12.751], [-9.514, 13.817, 12.736], [-2.356, 10.322, 13.596], [-9.544, 9.556, 13.65], [-0.45, 0.512, 14.188], [0.529, 7.425, 14.303], [-1.905, 7.846, 14.923], [-7.04, 8.988, 14.869], [-4.846, 10.898, 14.874], [-3.933, 5.857, 14.936], [-9.932, 12.014, 14.968], [-7.963, 13.989, 14.974], [-1.019, 3.027, 15.166], [0.975, 4.976, 15.172], [-4.488, 8.406, 15.898], [-7.391, 11.47, 15.943], [1.521, 2.47, 16.121], [-1.49, 5.466, 16.151], [-7.965, 7.969, 17.225], [-0.99, 8.943, 17.294], [-10.918, 10.961, 17.301], [-1.955, 1.947, 17.448], [2.576, 3.421, 18.457], [-0.478, 6.464, 18.467], [-3.496, 9.472, 18.306], [-6.438, 12.453, 18.369], [0.57, 1.419, 18.464], [-2.496, 4.47, 18.472], [-5.482, 7.472, 18.325], [-8.424, 10.453, 18.348], [-8.923, 12.915, 19.544], [0.038, 3.931, 19.526], [-2.994, 7.01, 19.472], [-5.95, 9.961, 19.494], [-0.436, 0.422, 20.823], [-3.465, 3.451, 20.815], [-6.489, 6.478, 20.704], [-9.454, 9.463, 20.742], [1.04, 4.921, 21.863], [-1.973, 7.985, 21.842], [-4.963, 10.994, 21.879], [-7.948, 13.933, 21.92], [-0.967, 2.936, 21.892], [-3.979, 5.997, 21.814], [-6.961, 8.97, 21.869], [-9.943, 11.91, 21.925], [1.531, 2.4, 22.964], [-1.476, 5.468, 22.943], [-4.45, 8.506, 22.935], [-7.443, 11.444, 23.023]]}, "structure_relaxed_in_r2scan": {"lattice_angstrom": [[4.002, 4.002, 0.0], [-12.006, 12.006, 0.0], [0.487, -0.492, 37.176]], "species": ["Sn", "Sn", "Sn", "Sn", "Pt", "Pt", "Pt", "Pt", "Pt", "Pt", "Pt", "Pt", "Sn", "Sn", "In", "In", "In", "In", "In", "Pt", "P", "P", "P", "P", "P", "P", "Ga", "Ga", "Ga", "Ga", "Ga", "Ga", "P", "P", "P", "P", "P", "P", "In", "In", "In", "In", "In", "In", "P", "P", "P", "P", "P", "P", "Ga", "Ga", "Ga", "Ga", "Ga", "Ga", "P", "P", "P", "P", "P", "P", "In", "In", "In", "In", "In", "In", "P", "P", "P", "P", "P", "P", "Ga", "Ga", "Ga", "Ga", "Ga", "Ga", "P", "P", "P", "P", "P", "P", "In", "In", "In", "In", "In", "In", "P", "P", "P", "P", "P", "P", "Ga", "Ga", "Ga", "Ga", "Ga", "Ga", "P", "P", "P", "P", "P", "P", "In", "In", "Pt", "In", "In", "In", "In", "Ga", "Pt", "Pt", "Pt", "Pt", "Pt", "Pt", "Pt", "Pt", "Sn", "Sn", "Sn", "Sn", "Sn", "Sn", "Sn", "Sn", "Pt", "Pt", "Pt", "Pt", "Pt", "Pt", "Pt", "Pt", "Sn", "Sn", "Sn", "Sn", "Sn", "Sn", "Sn", "Sn", "Pt", "Pt", "Pt", "Pt", "Pt", "Pt", "Pt", "Pt", "Sn", "Sn", "Sn", "Sn"], "cartesian_positions_angstrom": [[-5.443, 5.566, -13.046], [1.501, 6.422, -13.006], [-8.45, 8.575, -12.903], [-7.507, 15.388, -12.858], [-0.928, 7.01, -11.965], [-3.025, 4.978, -12.001], [-5.94, 8.061, -11.947], [1.976, 3.929, -11.918], [-3.902, 10.006, -11.957], [-0.038, 1.954, -11.898], [-6.908, 12.837, -11.847], [-9.043, 11.123, -11.834], [-3.375, 7.49, -11.02], [-0.596, 4.479, -10.996], [-9.579, 13.568, -10.512], [-6.36, 10.415, -10.499], [-6.373, 6.621, -9.711], [2.373, 5.384, -9.681], [-9.993, 9.954, -9.601], [-3.974, 4.016, -9.338], [-4.002, 6.325, -8.822], [0.004, 5.703, -8.812], [-8.132, 14.016, -8.326], [-7.855, 9.996, -8.333], [-4.376, 10.132, -8.338], [0.376, 1.893, -8.324], [-8.015, 8.026, -6.974], [-8.004, 12.003, -7.047], [-4.005, 3.995, -6.964], [-4.026, 8.095, -7.126], [0.01, -0.011, -6.972], [0.01, 3.923, -7.115], [-6.024, 12.022, -5.696], [-9.982, 11.987, -5.697], [-2.022, 8.007, -5.764], [-5.978, 7.989, -5.722], [1.97, 4.017, -5.724], [-1.991, 3.998, -5.754], [-6.003, 10.005, -4.164], [-10.005, 10.005, -4.164], [-2.001, 6.003, -4.164], [-6.003, 6.003, -4.164], [-10.005, 14.007, -4.164], [-2.001, 2.001, -4.164], [-4.002, 10.005, -2.616], [-8.004, 10.005, -2.616], [0.0, 6.003, -2.616], [-4.002, 6.003, -2.616], [-8.004, 14.007, -2.616], [0.0, 2.001, -2.616], [-8.004, 8.004, -1.308], [-8.004, 12.006, -1.308], [-4.002, 4.002, -1.308], [-4.002, 8.004, -1.308], [0.0, 0.0, -1.308], [0.0, 4.002, -1.308], [-6.003, 12.006, 0.0], [-10.005, 12.006, 0.0], [-2.001, 8.004, 0.0], [-6.003, 8.004, 0.0], [2.001, 4.002, 0.0], [-2.001, 4.002, 0.0], [-6.003, 10.005, 1.549], [-10.005, 10.005, 1.549], [-2.001, 6.003, 1.549], [-6.003, 6.003, 1.549], [-10.005, 14.007, 1.549], [-2.001, 2.001, 1.549], [-4.002, 10.005, 3.098], [-8.004, 10.005, 3.098], [0.0, 6.003, 3.098], [-4.002, 6.003, 3.098], [-8.004, 14.007, 3.098], [0.0, 2.001, 3.098], [-8.004, 8.004, 4.406], [-8.004, 12.006, 4.406], [-4.002, 4.002, 4.406], [-4.002, 8.004, 4.406], [0.0, 0.0, 4.406], [0.0, 4.002, 4.406], [-6.004, 12.022, 5.701], [-10.005, 12.012, 5.716], [-1.999, 8.004, 5.716], [-6.001, 7.989, 5.696], [1.997, 4.02, 5.722], [-1.997, 3.973, 5.722], [-6.0, 10.002, 7.217], [-1.977, 5.987, 7.261], [1.99, 2.01, 7.27], [-2.002, 10.004, 7.268], [-9.998, 10.008, 7.274], [1.998, 5.996, 7.327], [-3.983, 6.011, 8.784], [-4.031, 10.003, 8.788], [-8.009, 13.993, 8.805], [-7.964, 9.99, 8.788], [0.019, 1.981, 8.87], [-0.02, 6.009, 8.878], [-3.996, 8.001, 10.096], [-8.003, 11.989, 10.096], [-3.997, 11.996, 10.116], [-0.066, 8.041, 10.155], [-0.009, 3.987, 10.184], [-11.946, 11.972, 10.171], [-5.997, 7.847, 11.408], [-5.995, 12.144, 11.418], [-2.056, 3.933, 11.46], [-2.081, 8.294, 11.46], [-9.918, 11.68, 11.46], [2.039, 4.05, 11.494], [-6.002, 9.992, 12.644], [-2.37, 6.144, 12.71], [1.859, 6.027, 12.71], [-9.5, 13.792, 12.726], [-2.356, 10.294, 13.501], [-9.555, 9.627, 13.552], [-0.476, 0.508, 14.175], [0.571, 7.46, 14.299], [-1.878, 7.85, 14.896], [-7.114, 9.051, 14.886], [-4.788, 10.871, 14.868], [-3.941, 5.882, 14.916], [-9.943, 12.059, 14.972], [-7.943, 13.989, 14.961], [-1.001, 3.043, 15.165], [0.983, 4.963, 15.182], [-4.528, 8.398, 15.846], [-7.365, 11.509, 15.92], [1.539, 2.476, 16.096], [-1.494, 5.496, 16.11], [-7.979, 7.98, 17.241], [-1.026, 8.942, 17.28], [-10.902, 10.988, 17.292], [-1.948, 1.979, 17.426], [2.588, 3.442, 18.421], [-0.466, 6.465, 18.423], [-3.516, 9.498, 18.249], [-6.464, 12.493, 18.366], [0.561, 1.441, 18.419], [-2.54, 4.516, 18.415], [-5.47, 7.471, 18.31], [-8.409, 10.444, 18.322], [-8.952, 12.914, 19.52], [0.01, 3.933, 19.492], [-2.972, 7.062, 19.446], [-5.946, 9.988, 19.472], [-0.433, 0.464, 20.788], [-3.484, 3.472, 20.765], [-6.514, 6.484, 20.679], [-9.465, 9.491, 20.737], [1.041, 4.938, 21.81], [-1.975, 8.001, 21.848], [-4.984, 11.022, 21.88], [-7.99, 13.972, 21.876], [-0.989, 2.979, 21.878], [-3.973, 6.019, 21.764], [-6.953, 8.979, 21.833], [-9.963, 11.934, 21.929], [1.5, 2.424, 22.912], [-1.466, 5.501, 22.878], [-4.457, 8.527, 22.868], [-7.466, 11.469, 22.943]]}}], "notes_on_the_results": {"notes": ["in 1 of its 2 cells the two crystals have mixed, so the interface isn't abrupt: the barrier there is that of the mixed layer found, and not of the contact's own crystal and face, and the interface energy includes the heat of that reaction, as far as this thin cell and short search let it go", "the search could add or remove atoms at the chemical potentials given, as if from a reservoir, and the interface energy includes what that gained; had the two crystals been their only source, with pure elements left over or the alloy's proportions shifted, the same cells would give 1.20 J/m², or less if those elements reacted in turn", "along (001) this ordered alloy is a stack of pure planes, and the search tried only three of each face's four endings, so which parent compound's layer meets the contact, and a surplus of up to a plane, may come from that limit or from only a slight preference"]}, "run_times": ["structure search with the learned potential PET-MAD, 2 runs (137 to 162 atoms): 759 to 1,130 s each on 16 vCPUs (AMD EPYC).", "r²SCAN relaxation in our DFT code, 2 runs (137 to 162 atoms): 257 to 269 s each on 16 vCPUs (AMD EPYC, Intel Xeon).", "r²SCAN single point in our DFT code (137 atoms): 1,622 s on 16 vCPUs (Intel Xeon).", "r²SCAN single point in our DFT code (162 atoms): 158 s on 60 vCPUs (Intel Xeon)."]}